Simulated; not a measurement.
{"formula": "Hf2CrNi9", "space_group": "P4/mmm", "property": "electric field gradients and quadrupole couplings", "method": {"name": "r²SCAN", "program": "our DFT code", "known_error": "In our tests on 74 crystals, none a known magnet or with a U, 83 quadrupole couplings lay typically 10% from the measured ones, but small ones can be far off, and in four salts with nearly degenerate d orbitals Fe's Mössbauer splittings were mostly 1.6 to 3 times too large."}, "notes": ["The gradients are for atoms at rest. Vzz is the tensor's principal value of largest size. A coupling is the size of eQVzz/h, for the isotope's tabulated quadrupole moment Q (Stone, IAEA, INDC(NDS)-0833, 2021). A site's number counts its element's sites in the structure's order.", "Spin–orbit coupling is left out, which can move the gradients at and beside Hf. In our tests it moved some heavy elements' by next to nothing, and Bi's in Bi₂Se₃ by over half.", "The gradient at Ni1, Ni2, Ni3 and Ni4 is less sure than the known error says. In our repeats of gradients over 0.3 × 10²¹ V/m² that passed our other checks, our DFT code's and VASP's sizes differed by over a quarter at 17 of 48 sites of Ni and 12 of 44 of Ir, against 4% of all others.", "The gradients are those of the magnetic state, whose order, uneven filling of the orbitals or slight distortion can give a site a gradient or an asymmetry that the structure's symmetry forbids. Where it makes a site's atoms differ, the largest is given. An NQR line leaves out the hyperfine field of that order, which would split it.", "The remaining notes are on the crystal's structure and ground state.", "r²SCAN puts the magnetic metals Cr, Fe and Co too low in energy beside many of their compounds, so one that has been made can seem unstable, most of all where that element is among its competing phases.", "r²SCAN can give a metal moments that are too large, or that the real one lacks, and can choose the wrong order."], "caution": "Some of these results are doubtful; see the notes after them.", "values": {"sites": {"Hf": {"Vzz_1e21_V_per_m2": null}, "Cr": {"Vzz_1e21_V_per_m2": 0.35, "asymmetry": 0.0, "Vzz_axis": "along c", "isotope": "53Cr", "quadrupole_coupling_size_MHz": 1.28, "highest_NQR_line_MHz": 0.641}, "Ni1": {"Vzz_1e21_V_per_m2": -1.29, "asymmetry": 0.0, "isotope": "61Ni", "quadrupole_coupling_size_MHz": 5.05, "highest_NQR_line_MHz": 2.53}, "Ni2": {"Vzz_1e21_V_per_m2": -3.46, "asymmetry": 0.3, "isotope": "61Ni", "quadrupole_coupling_size_MHz": 13.6, "highest_NQR_line_MHz": 6.88}, "Ni3": {"Vzz_1e21_V_per_m2": -3.96, "asymmetry": 0.0, "isotope": "61Ni", "quadrupole_coupling_size_MHz": 15.5, "highest_NQR_line_MHz": 7.75}, "Ni4": {"Vzz_1e21_V_per_m2": -2.3, "asymmetry": 0.12, "isotope": "61Ni", "quadrupole_coupling_size_MHz": 9.0, "highest_NQR_line_MHz": 4.51}}}, "structure": {"cell": {"a": 3.652, "c": 10.87}, "sites": [["Hf", "2g", 0, 0, 0.3274], ["Cr", "1a", 0, 0, 0], ["Ni", "1c", 0.5, 0.5, 0], ["Ni", "2e", 0, 0.5, 0.5], ["Ni", "2h", 0.5, 0.5, 0.3294], ["Ni", "4i", 0, 0.5, 0.1568]], "relaxed_in": "r²SCAN", "starting_structure": "a calculated one from the Alexandria database"}, "ground_state": {"method": "r²SCAN", "program": "our DFT code", "energy_above_hull_meV_per_atom": 47, "magnetic_order": "ferromagnetic"}, "notes_on_the_results": {"notes": ["In 10²¹ V/m², Vzz comes out as +0.13 (asymmetry 0.00) at Hf. That isn't given as a value, since it changes much with the k-points.", "At Cr, a coarser mesh of k-points changes the gradient by 12%.", "By Löwdin's projections, Cr's d orbitals hold 5.07 electrons, and dxy + dx²−y² − (dxz + dyz)/2 − dz² is +0.04, with z along the axis of Vzz. These counts move charge from anions to cations, so they compare only between sites with like neighbours, and to about 0.03 electron. A positive imbalance makes Vzz more positive, but uneven p orbitals, which aren't counted, often outweigh it.", "At Ni1, Ni2, Ni3 and Ni4, a coarser mesh of k-points may change the gradient by up to a quarter, or by 0.04 × 10²¹ V/m² where it is small."]}, "run_times": {"this_property": ["Our DFT code, r²SCAN single point with electric field gradients, 2 runs (12 atoms, spin-polarised): 37 s (588 k-points) and 79 s (1,296 k-points) on 16 vCPUs.", "Our DFT code, r²SCAN single point (12 atoms, 1,024 k-points, spin-polarised): 84 s on 16 vCPUs (AMD EPYC).", "Together these used 53 vCPU-minutes."]}}